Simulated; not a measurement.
{"formula": "Cr2P2O7", "space_group": "C2/m", "property": "electric field gradients and quadrupole couplings", "method": {"name": "r²SCAN+U (U = 1 eV on Cr)", "program": "dft", "known_error": "In our tests on 74 crystals, none a known magnet or with a U, 83 quadrupole couplings lay typically 10% from the measured ones, but small ones can be far off, and in four salts with nearly degenerate d orbitals Fe's Mössbauer splittings were mostly 1.6 to 3 times too large."}, "notes": ["The gradients are for atoms at rest. Vzz is the tensor's principal value of largest size. A coupling is the size of eQVzz/h, for the isotope's tabulated quadrupole moment Q (Stone, IAEA, INDC(NDS)-0833, 2021). A site's number counts its element's sites in the structure's order.", "The gradients are those of the magnetic state, whose order, uneven filling of the orbitals or slight distortion can give a site a gradient or an asymmetry that the structure's symmetry forbids. Where it makes a site's atoms differ, the largest is given. An NQR line leaves out the hyperfine field of that order, which would split it.", "The remaining notes are on the crystal's structure and ground state.", "In our tests on oxides, the gap in r²SCAN with a U missed measured ones by 0.5 eV on average, and was about as often too wide as too narrow.", "r²SCAN+U can choose the wrong magnetic order, or give one to a crystal that really has none."], "caution": "The crystal's structure or ground state is in some doubt; see the notes after the results.", "values": {"sites": {"Cr": {"Vzz_1e21_V_per_m2": -2.92, "asymmetry": 0.38, "isotope": "53Cr", "quadrupole_coupling_size_MHz": 10.6, "highest_NQR_line_MHz": 5.42}, "P": {"Vzz_1e21_V_per_m2": 6.5, "asymmetry": 0.27}, "O1": {"Vzz_1e21_V_per_m2": 15.7, "asymmetry": 0.03, "Vzz_axis": "towards a neighbouring P", "isotope": "17O", "quadrupole_coupling_size_MHz": 9.74, "highest_NQR_line_MHz": 2.92}, "O2": {"Vzz_1e21_V_per_m2": 9.38, "asymmetry": 0.54, "Vzz_axis": "towards a neighbouring P", "isotope": "17O", "quadrupole_coupling_size_MHz": 5.81, "highest_NQR_line_MHz": 1.66}, "O3": {"Vzz_1e21_V_per_m2": 9.32, "asymmetry": 0.51, "Vzz_axis": "towards a neighbouring P", "isotope": "17O", "quadrupole_coupling_size_MHz": 5.77, "highest_NQR_line_MHz": 1.65}}}, "structure": {"cell": {"a": 7.04, "b": 8.429, "c": 4.584, "beta": 108.35}, "sites": [["Cr", "4g", 0, 0.3118, 0], ["P", "4i", 0.1986, 0, 0.4097], ["O", "2c", 0, 0, 0.5], ["O", "4i", 0.3683, 0, 0.7189], ["O", "8j", 0.2022, 0.1497, 0.2299]], "relaxed_in": "r²SCAN+U (U = 1 eV on Cr)", "starting_structure": "a calculated one from the Alexandria database"}, "ground_state": {"method": "r²SCAN+U", "program": "dft", "energy_above_hull_meV_per_atom": 45, "magnetic_order": "antiferromagnetic"}, "notes_on_the_results": {"notes": ["By Löwdin's projections, O1's p orbital along the axis of Vzz holds 1.49 electrons, and the two across it 1.85 each on average; O2's p orbital along the axis of Vzz holds 1.56 electrons, and the two across it 1.79 each on average; O3's p orbital along the axis of Vzz holds 1.56 electrons, and the two across it 1.79 each on average. These counts move charge from anions to cations, so they compare only between sites with like neighbours, and to about 0.03 electron. In our tests such counts followed large changes of a gradient, but not always those of about 10%.", "The remaining notes are on the crystal's structure and ground state.", "Another structure of this formula, a measured one (COD 2100551) in space group C2/c, lies 6 meV per atom below the crystal.", "The electrons with a U may settle in several states, and this is the lowest that a search found in this cell."]}, "run_times": {"this_property": ["r²SCAN+U single point with electric field gradients (22 atoms, 144 k-points, spin-polarised): 23 s on 16 vCPUs (Intel Xeon).", "r²SCAN+U single point (22 atoms, 144 k-points, spin-polarised): 22 s on 16 vCPUs (Intel Xeon).", "Together these used 12 vCPU-minutes."]}}